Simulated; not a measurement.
{"property": "capture of carriers at a defect's level", "host": "Hf₀.₅Zr₀.₅O₂ in hafnia's polar orthorhombic form, with Hf and Zr in alternate (001) planes", "formula": "HfZrO4", "space_group": "Pc", "defect": "W on a site of Hf", "symbol": "W_Hf", "level": "(+2/+1)", "series": ["Capture at the levels of W_Hf in Hf₀.₅Zr₀.₅O₂ in hafnia's polar orthorhombic form, with Hf and Zr in alternate (001) planes", "Capture at the (+2/+1) level of W_Hf in Hf₀.₅Zr₀.₅O₂ in hafnia's polar orthorhombic form, with Hf and Zr in alternate (001) planes, alone and with a neighbouring defect", "Capture at the (+2/+1) level of defects on a site of Hf in Hf₀.₅Zr₀.₅O₂ in hafnia's polar orthorhombic form, with Hf and Zr in alternate (001) planes", "Capture at the (+2/+1) level of W on a cation's site, in several hosts"], "method": "Every value is calculated by DFT, and not measured, in our plane-wave PAW DFT code. Each is under its method's name: the screened hybrid HSE06; DD-r²SCAN, which is r²SCAN with a share of 1/ε∞ = 0.205 of unscreened exact exchange; the middle-range hybrid HISS; or plain r²SCAN, whose gap is too narrow. The cell has 144 sites, on r²SCAN's lattice, with one mean-value k-point and smooth cutoffs centred on 510 eV (HSE06 and HISS) and 540 eV (DD-r²SCAN and r²SCAN). Each charge's start came from a search of many sites, shapes and spins in r²SCAN and HSE06, on an earlier build. HSE06 relaxed those starts. To find two states that a downhill path joins, one charge's structure is then given the other charge and relaxed. Each method relaxed both states at those spins, and followed each along the line through the minima, with closed shells kept unpolarised. Lower electronic states were searched for at both minima's structures, and not at the other points. The points take a looser SCF tolerance than the default, which moved a test's energy by under 0.2 meV. Where the carrier leaves its orbital on the defect, the difference of the two curves is extended as a straight line. Levels have Kumagai and Oba's correction (Phys. Rev. B 89, 195205), and count from that method's own band edges. The ions beyond the cell are added, as a second vibration that a point charge displaces, to the relaxation energies, Huang–Rhys factors, light, barriers and cross-sections. Cross-sections follow Alkauskas, Yan and Van de Walle (Phys. Rev. B 90, 075202), on each method's anharmonic curves. All take HSE06's electron–phonon coupling with the bands within 26 meV of the edge, uncorrected for the cell's charge, and a point charge's Sommerfeld factor at HSE06's harmonic mean mass. That analysis is by our own code. There is no spin–orbit coupling, dispersion term, vibrational entropy or narrowing of the gap by vibrations.", "lab_check": {"result": "This kind missed most of the marks that were set before it was compared with measurements. Only its levels passed. The figures are HSE06's, mostly for Si, Ge and GaN, and no gate oxide or silicon nitride was checked.", "levels": "Passed in HSE06 and DD-r²SCAN, and missed in the other two. 55 of 57 were found, and missed by 0.13 eV on average (10% of the gap), and by up to 0.67. DD-r²SCAN's missed by 0.13, HISS's by 0.18 and r²SCAN's by 0.28. Differences within a host missed by 0.14 eV, which is 90% of their mean size, though those over 0.2 eV had the right sign in 93% of pairs. The only three in oxides (Ga₂O₃ and ZnO) were all about 0.4 eV too shallow (34 to 71% of their depth). HSE06's gaps of GaN and AlN are 8% too narrow, and the other hybrids' 5 to 16% too wide. Oxides' gaps may be further off.", "relaxation_energies": "Missed. 20 were too large by 0.17 eV on average (53% of the measured mean), as an offset and not a factor, and the other hybrids' were larger still. In GaN about 0.07 eV of that comes from how the measured ones are defined. Changes within a host were good to 28%, and those over 0.1 eV had the right sign in 96% of pairs. Ten phonon energies were 37% too low, largely as they leave out the ions beyond the cell.", "light": "Missed. All 16 energies were too low, by 0.45 eV on average (17%; DD-r²SCAN's missed by 12% and HISS's by 11%) and by up to 1.3 in ZnO, though changes over 0.2 eV within a host all had the right sign. Ten widths in GaN were within 11% on average, but their order was unreliable.", "cross_sections": "Missed badly. 30 of 44 got a value. The 16 that release under three times their relaxation energy were off by a median factor of 10, and by up to 10⁵. The other 14 were off by a median factor of about 6,000, and by up to 10¹⁰ or more, nearly all too low, as were all 7 at attractive centres.", "barriers": "Missed. The cross-sections' own had a value for only 11, which missed by 0.02 eV on average, or as much as their size. Of the 16 classical barriers on the curves, 8 were under 0.1 eV, and the rest were 0.12 to 2.3 eV. So a high barrier or a small cross-section here doesn't show that the real capture is slow."}, "known_error": "A random sample, of 69 levels of 25 defects, was repeated in HSE06 in a cell about twice as large, at one k-point. In gaps over 2 eV the levels moved by 0.3% of the gap on average, the relaxation energies by 1.5% of their mean and the barriers by 5% of theirs. In narrower gaps those were 1.3%, 7% and 27%, the last mostly in a few cases. Cross-sections typically moved under twofold, but at worst by over 10⁵ (in Ge). By the later, fuller set of those repeats, about one in nine distances between the minima, and one in seven Huang–Rhys factors, moved by 10% or more. Searching 26 crossings in all coordinates changed their barriers by about 20% of their mean, and lowered 5 by over 0.1 eV. In a small cell, VASP's HSE06 repeated 172 sums of the two relaxation energies to 0.3% of their mean in the wider gaps, and to 0.5% in the narrower. In one more it ended in another electronic state, and was 55% higher. A barrier that rests on an extended curve is rough. Searching 61 defects again, with three times the random moves, found a lower state at 7 of their 183 stable charges (4%).", "definitions": "Q is the mass-weighted distance along the straight line from the higher charge's minimum (x = 0) to the lower's (x = 1). A charge's relaxation energy is its energy at the other's structure above its own minimum. Its phonon energy is from the cell's curvature along Q about that minimum, and its Huang–Rhys factor counts the phonons in its relaxation. A barrier on the curves is the least classical energy at which the two states meet, with the carrier at its band's edge. Tunnelling or a crossing off the line can make a real activation energy far lower, and a repulsive centre's field adds to it. Marcus's is (released − λ)²/4λ, for the mean relaxation energy λ, where the two are within twofold. A capture is inverted if it releases more than the final charge's relaxation energy. Light's energies are vertical ones, between the level and that band's edge. They're given where they lie in the gap and both charges keep the carrier on the defect, and don't show that it glows. A width is at half height, for a Gaussian. It takes one vibration along the line for all those in the cell, and so is narrower than they would give wherever soft and stiff ones both take part. A cross-section is for direct capture by many phonons alone, into one final structure, and is the coefficient over √(3kT/m), with the density-of-states mass. It leaves out capture through excited or hydrogen-like states, other vibrations, Auger capture and light, so a real one can be far larger. The carrier is taken to be in its band, though many oxides trap holes by themselves. A host's atom between the sites, with an empty site beside it, has sometimes just swung aside by about 1 Å, with its bonds whole. A small v is a vacancy.", "notes_with_values_in_HSE06_unless_they_name_another_method": ["In this host HSE06 traps a hole with no defect, about 0.35 eV from its band's edge. So a defect binds one only by as much as its level is deeper than that."], "band_gap_eV": {"HSE06": 5.62, "DD-r²SCAN": 6.33, "HISS": 6.49, "r²SCAN": 4.47}, "level_above_valence_band_eV": {"HSE06": 3.06, "DD-r²SCAN": 3.34, "HISS": 3.41, "r²SCAN": 2.45}, "distance_between_the_minima_u½Å": {"HSE06": 1.9, "DD-r²SCAN": 1.9, "HISS": 1.9, "r²SCAN": 1.74}, "longest_move_of_an_atom_Å": {"HSE06": 0.14, "DD-r²SCAN": 0.14, "HISS": 0.14, "r²SCAN": 0.12}, "part_of_each_relaxation_energy_from_ions_beyond_the_cell_eV": 0.29, "states": [{"charge": 2, "net_spin_μB": 0, "structure_in_HSE06": "One W lies on a 7-fold site of Hf, with 7 O at 1.81 to 2.18 Å.", "relaxation_energy_eV": {"HSE06": 0.96, "DD-r²SCAN": 1.0, "HISS": 1.05, "r²SCAN": 0.87}, "phonon_energy_meV": {"HSE06": 41, "DD-r²SCAN": 42, "HISS": 44, "r²SCAN": 41}, "Huang_Rhys_factor": {"HSE06": 20.0, "DD-r²SCAN": 20.0, "HISS": 21.0, "r²SCAN": 18.0}}, {"charge": 1, "net_spin_μB": 1, "structure_in_HSE06": "One W lies on a 7-fold site of Hf, with 7 O at 1.93 to 2.21 Å.", "relaxation_energy_eV": {"HSE06": 0.96, "DD-r²SCAN": 1.0, "HISS": 1.06, "r²SCAN": 0.86}, "phonon_energy_meV": {"HSE06": 40, "DD-r²SCAN": 41, "HISS": 42, "r²SCAN": 40}, "Huang_Rhys_factor": {"HSE06": 20.0, "DD-r²SCAN": 21.0, "HISS": 22.0, "r²SCAN": 18.0}}], "electron_capture": {"reaction": "W_Hf(+2) + e⁻ → W_Hf(+1)", "centre": "attractive", "energy_released_eV": {"HSE06": 2.55, "DD-r²SCAN": 2.99, "HISS": 3.09, "r²SCAN": 2.02}, "barrier_rests_on_an_extended_curve_in": "DD-r²SCAN, HISS and r²SCAN", "Marcus's_barrier_eV": {"HSE06": 0.66, "DD-r²SCAN": 1.0, "HISS": 0.97, "r²SCAN": 0.39}, "emitted_light_eV": {"HSE06": 1.59, "DD-r²SCAN": 2.0, "HISS": 2.02, "r²SCAN": 1.16}, "its_width_at_0_K_eV": {"HSE06": 0.52, "DD-r²SCAN": 0.53, "HISS": 0.55, "r²SCAN": 0.49}, "absorbed_light_that_frees_the_carrier_eV": {"HSE06": 3.52, "DD-r²SCAN": 3.99, "HISS": 4.14, "r²SCAN": 2.89}, "doubts_on_the_cross_section": "An attractive centre often captures much faster through its hydrogen-like states.", "direct_multiphonon_cross_section_at_300_K_cm²": {"HSE06": 4.7e-21, "DD-r²SCAN": 6.4e-24, "HISS": 1.7e-23, "r²SCAN": 9.8e-19}, "its_range_among_the_hybrids_in_decades": 2.9, "in_HSE06": {"coupling_eV_per_u½Å": 0.0066, "coupling_taken_at": "W_Hf(+1)", "Sommerfeld_factor_at_300_K": 18.0, "coefficient_at_300_K_cm³_per_s": 4.1e-14, "cross_section_cm²": {"150 K": 1.6e-21, "450 K": 2.4e-20}, "its_activation_energy_near_300_K_eV": 0.08}}, "hole_capture": {"reaction": "W_Hf(+1) + h⁺ → W_Hf(+2)", "centre": "repulsive", "energy_released_eV": {"HSE06": 3.06, "DD-r²SCAN": 3.34, "HISS": 3.41, "r²SCAN": 2.45}, "Marcus's_barrier_eV": {"HSE06": 1.14, "DD-r²SCAN": 1.37, "HISS": 1.31, "r²SCAN": 0.73}, "emitted_light_eV": {"HSE06": 2.1, "DD-r²SCAN": 2.34, "HISS": 2.36, "r²SCAN": 1.58}, "its_width_at_0_K_eV": {"HSE06": 0.52, "DD-r²SCAN": 0.53, "HISS": 0.55, "r²SCAN": 0.5}, "absorbed_light_that_frees_the_carrier_eV": {"HSE06": 4.03, "DD-r²SCAN": 4.33, "HISS": 4.47, "r²SCAN": 3.3}, "doubts_on_the_cross_section": "In HSE06 the capture releases over three times its relaxation energy, where one vibration gives far too little, and other routes usually take over.", "direct_multiphonon_cross_section_at_300_K_cm²": {"HSE06": "under 1e-24", "DD-r²SCAN": "under 1e-24", "HISS": "under 1e-24", "r²SCAN": 9.2e-24}, "in_HSE06": {"coupling_eV_per_u½Å": 0.011, "coupling_taken_at": "W_Hf(+2)", "Sommerfeld_factor_at_300_K": 0.016}}, "agreement_between_methods": {"the_level_lies": {"in the gap's upper half": "HSE06, DD-r²SCAN, HISS and r²SCAN"}, "the_lower_barrier_on_the_curves_is": {"the electron's": "HSE06, DD-r²SCAN, HISS and r²SCAN"}, "the_electron's_capture_is": {"inverted": "HSE06, DD-r²SCAN, HISS and r²SCAN"}, "the_hole's_capture_is": {"inverted": "HSE06, DD-r²SCAN, HISS and r²SCAN"}, "range_of_λ_among_the_hybrids_as_percent_of_its_mean": 9}, "atoms_in_HSE06": {"orbital_that_takes_the_carrier": "By Löwdin's projections at x = 0.5 and one k-point, which can make like atoms differ, it has 66% on W1 (mostly d) and 8% on O1 (mostly p), and 1% on the half of the atoms that is furthest from the defect.", "bonds_and_near_distances_that_change_most_Å_from_+2_to_+1": ["Zr1–O1 2.396 → 2.235", "Zr2–O3 2.469 → 2.317", "O1–Hf1 2.362 → 2.232", "O1–W1 1.809 → 1.929", "O3–W1 1.949 → 2.061", "O2–W1 1.934 → 2.001"], "columns": "atom | place at x = 0, in Å from the defect's middle | move to x = 1, in Å | moments at x = 0 and 1, in μB | Bader charges likewise", "nearest_atoms": ["W1 | 0.00 0.00 0.00 | 0.01 0.02 0.01 | 0.00 0.76 | 3.24 2.90", "O1 | -0.82 1.48 -0.63 | -0.07 0.09 -0.08 | 0.00 0.05 | -1.17 -1.29", "O2 | 0.89 -1.23 -1.19 | 0.06 -0.01 -0.03 | 0.00 0.02 | -1.27 -1.31", "O4 | 0.45 0.96 1.65 | 0.00 -0.01 0.02 | 0.00 0.01 | -1.28 -1.29", "O5 | 1.67 0.95 -0.61 | -0.01 0.05 -0.07 | 0.00 0.02 | -1.30 -1.32", "O7 | 1.26 -1.30 1.22 | -0.03 -0.04 0.01 | 0.00 0.02 | -1.35 -1.35", "Zr1 | -0.31 2.74 -2.60 | -0.01 -0.04 0.05 | 0.00 0.01 | 2.74 2.75", "Hf1 | -2.71 2.72 0.06 | 0.04 -0.03 -0.03 | 0.00 0.01 | 2.78 2.78", "Zr2 | -3.00 0.06 2.59 | 0.02 -0.03 -0.03 | 0.00 0.01 | 2.75 2.74"]}, "curves_in_HSE06": {"columns": "x | Q in u½Å | the cell's energy in eV above its own minimum, of W_Hf(+2) | of W_Hf(+1). Brackets mark a point that the curve leaves out, as one charge's electrons are changing their state there or before it, and a dash one that wasn't obtained.", "points": ["-1.73 | -3.29 | 2.626 | –", "-1.31 | -2.49 | 1.421 | (3.658)", "-0.88 | -1.68 | 0.618 | 2.419", "-0.45 | -0.85 | 0.150 | 1.411", "0.00 | 0.00 | 0.000 | 0.678", "0.25 | 0.48 | 0.045 | 0.384", "0.50 | 0.95 | 0.175 | 0.171", "0.75 | 1.43 | 0.387 | 0.043", "1.00 | 1.90 | 0.678 | 0.000", "1.45 | 2.76 | 1.400 | 0.141", "1.93 | 3.67 | 2.445 | 0.605", "2.41 | 4.58 | 3.788 | 1.410", "2.90 | 5.51 | 5.493 | 2.617"]}, "host_crystal": {"primitive_cell_Å": ["0.0000 5.0511 0.0000", "-0.0077 0.0000 5.0781", "5.2654 0.0000 -0.0080"], "supercell_matrix": [[-2, 1, -1], [1, -2, -1], [-1, -2, 1]], "nearest_image_Å": 12.5, "means_over_directions_in_r²SCAN": {"optical_permittivity": 4.88, "static_permittivity": 23.6, "mean_longitudinal_optical_phonon_meV": 83}, "masses_of_one_band_and_valley_in_HSE06": {"electron": {"density_of_states": 1.8, "harmonic_mean": 1.8}, "hole": {"density_of_states": 2.5, "harmonic_mean": 1.7}}}, "run_times": ["HSE06 relaxation and search for lower electronic states in our DFT code, 3 runs (144 atoms): 27 to 51 s each on one H100.", "HSE06 in our DFT code: both charges' relaxations, the points of both curves, and the searches for lower electronic states (144 atoms): 249 s on one H100.", "HSE06 relaxation of the perfect supercell, and band edges in the primitive cell, in our DFT code (144 atoms): 24 s on one H200.", "HSE06 electron–phonon couplings with the band edges in our DFT code (144 atoms): 156 s on one H100.", "DD-r²SCAN in our DFT code: both charges' relaxations, the points of both curves, and the searches for lower electronic states (144 atoms): 299 s on one H100.", "DD-r²SCAN relaxation of the perfect supercell, and band edges in the primitive cell, in our DFT code (144 atoms): 24 s on one H200.", "HISS in our DFT code: both charges' relaxations, the points of both curves, and the searches for lower electronic states (144 atoms): 314 s on one H100.", "HISS relaxation of the perfect supercell, and band edges in the primitive cell, in our DFT code (144 atoms): 34 s on one H200.", "r²SCAN in our DFT code: both charges' relaxations, the points of both curves, and the searches for lower electronic states (144 atoms): 602 s on 32 vCPUs (AMD EPYC).", "r²SCAN relaxation of the perfect supercell, and band edges in the primitive cell, in our DFT code (144 atoms): 17 s on 32 vCPUs (AMD EPYC)."]}